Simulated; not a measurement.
{"film": "amorphous In–Zn oxide (In:Zn = 1:2)", "defect": "one added H", "method": "Plane-wave PAW DFT in VASP 6.6.1, with the potentials In_d, Ga_d_GW, Zn, O and H, at 450 eV, in a periodic amorphous cell of about 72 metal atoms, made self-consistent at the one k-point (¼, ¼, ¼). Each run begins with a rough one in PBEsol, which in a charged cell gives a BRMIX warning, as it starts from neutral atoms. Every run is a single point at a structure that r²SCAN relaxed in our DFT code, in a cell that a learned potential had quenched. A defect's structure is a minimum from a search about one site. It needn't be the lowest there, nor its charge the stable one. The cell has one defect for about 100 O, and a uniform background cancels any charge. Its O are matched to the perfect film's by the least movement, which also names any vacant site, and a distance from the defect is from the nearest of that site and its H. r²SCAN and LAK are meta-GGAs, and HSE06 is a screened hybrid. A shift is a core electron's binding energy, as XPS sees it, less its element's mean in the perfect cell. An initial-state shift has no hole, and is that of the depth of r²SCAN's 1s level, for the metals too. A shift with the hole comes from the cost in total energy of taking an electron from one atom's O 1s, In 3d, Ga 2p or Zn 2p shell and out of the cell, while the valence electrons relax, without spin, and the atoms and the other core electrons are held. That cost less the 1s level's depth is set against its mean over eight O, or two atoms of that metal, drawn at random from the perfect cell, and the difference is added to the initial-state shift. A defect's cell is aligned with the perfect one on the levels of the half of the atoms that lie furthest from the defect. The atoms described are any hydroxyl's O, the nearest metal to any H on metal and, where electrons are trapped, the nearby metal or pair of metals whose spheres gain most s electrons in r²SCAN. Beside an H, those must also match the metals that hold the electrons in our DFT code. If that leaves no O or no metal, the most changed one is added, which is that within 4 Å whose 1s level the defect moves most, up or down. In, Ga and Zn count as bonded to O within 2.65, 2.35 and 2.5 Å, and to H within 2.45, 2.2 and 2.25, and H to O within 1.3.", "film's_making": "The film is modelled by 7 cubic, periodic and stoichiometric cells of 156 atoms, with no surface and no hydrogen of their own. A learned potential cooled each from a melt, at 10 K/ps from 1,900 to 700 K, at no pressure. 1 more of this film's cells was dropped for beginning to crystallise. r²SCAN relaxed the cells to zero pressure, though a cube keeps a shear stress of about 1 GPa, and aged them: it put a vacancy (neutral, and +2) or a proton at each O, or a hydride beside each metal atom, relaxed, undid that and relaxed again, and kept any form that was over 0.04 eV lower with no O–O or metal–metal bond. A wider search can still find lower ones. A sputtered or ALD film isn't made so, and its structure may differ.", "known_errors": "An initial-state shift can have the wrong sign beside a defect: in our first 450 or so defects, r²SCAN's hole added 0.4 to 1.0 eV at a hydroxyl, and took 0.3 to 1.0 eV from a metal with trapped electrons, 0.2 ± 0.1 from a hydride's metal and 0.1 ± 0.2 from an O beside a vacancy. Beside a charged defect that was alone, with no free carriers, the shifts would be roughly 0.2 eV higher for each positive charge and lower for each negative one, which can be 100% of them, and that isn't added. The few drawn atoms leave the zero of the shifts with a hole unsure by about 0.04 eV, or 8% of a shift of 0.5 eV. In five defects' cells, a cutoff of 600 eV or four k-points moved r²SCAN's shifts by at most 0.01 eV, or 2% of their mean size. Between gases, such shifts were within about 5% of those of PySCF with all electrons, though each metal had only two or three gases. No larger cell was tried, and no second code has repeated a film.", "lab_check": "Against hydroxyls' measured O 1s shifts in eight crystalline hydroxides and oxyhydroxides, r²SCAN's were 14% (0.16 eV) off on average, mostly too small, which passes our bar of 25%. LAK's and HSE06's were 12% off. In amorphous InGaZnO₄, ZnGa₂O₄ and ZnAl₂O₄, seven separations of O 1s from a metal's line, less the same in that metal's own oxide, were 92% (0.23 eV) off in r²SCAN, which misses that bar, though the sources themselves scatter by 0.1 to 0.3 eV. The shifts of metal–metal bonds in GaSe and InSe had the right sign and were 33% too small, but are too few for a test. No shift at a vacancy or a hydride was checked.", "series": "XPS shifts: added H atoms in amorphous In–Zn oxide (In:Zn = 1:2)", "cell": {"name": "cell 1, site 98", "atoms_with_no_defect": "In24 Zn48 O84", "side_Å": 12.46, "film's_density_g/cm³": 6.17}, "charge": "−1", "hydrogen_is": "a hydroxyl", "atoms_within_4_Å_of_the_defect_or_described_below,_by_their_numbers_in_this_cell,_xyz_in_Å": "H 156: 0.00 0.00 0.00; O 132: -0.52 0.68 0.53; O 149: 1.23 -0.50 -0.88; In 15: 0.47 2.50 -0.32; O 121: -0.62 -2.63 -0.08; Zn 43: 0.67 0.12 -2.62; In 0: 0.26 0.77 2.65; Zn 53: 1.19 -2.41 -0.86; Zn 70: -1.61 -1.78 -1.55; In 13: 2.98 0.09 0.01; In 16: -2.74 1.20 0.37; O 73: -1.16 -0.41 -2.81; O 98: 2.23 0.09 2.16; O 114: 0.57 2.03 -2.40; O 141: -1.54 -0.33 2.84; O 151: 0.89 2.65 1.76; O 126: -1.70 2.73 -0.75; O 155: -3.15 -0.46 -0.94; O 93: 2.65 2.14 -0.30; In 21: -1.34 -2.41 2.30; O 82: 2.91 -2.53 0.38; O 108: 0.70 -2.55 2.92", "about_this_form": ["Its H is bonded as at charge +1, and metals nearby trap the two further electrons. Except in Ga-rich films with no In, such forms nearly always lie over their site's form at +1 in HSE06, even with the Fermi level at the conduction edge.", "The film doesn't go back once this defect is undone, so its changes include a lasting rearrangement."], "atoms": [{"line": "O 1s of atom 132", "is": "a hydroxyl's O", "neighbours_(and_how_many_O_each_metal_has)": "In at 2.24 Å (6 O), In at 2.26 Å (6 O), In at 2.28 Å (3 O); H at 1.005 Å", "from_the_defect_Å": 1.0, "in_the_perfect_film": "Zn at 1.84 Å (3 O), Zn at 1.94 Å (5 O), In at 2.05 Å (5 O)", "moved_from_there_Å": 3.38, "initial-state_shift_in_r²SCAN_eV": 0.17, "of_which_the_change_from_the_perfect_film_eV": 0.47, "shift_with_the_hole_eV": {"r²SCAN": 0.76, "LAK": 0.88, "HSE06": 0.77}}, {"line": "In 3d of atom 16", "is": "a metal with a share of the trapped electrons", "neighbours": "O at 2.16, 2.16 and 2.28 Å; nearest metal Zn at 2.73 Å", "from_the_defect_Å": 3.01, "in_the_perfect_film": "O at 2.05, 2.14, 2.14, 2.20 and 2.23 Å; nearest metal Zn at 3.05 Å", "moved_from_there_Å": 0.93, "s_electrons_gained_in_r²SCAN": 0.14, "initial-state_shift_in_r²SCAN_eV": 0.82, "of_which_the_change_from_the_perfect_film_eV": 0.67, "shift_with_the_hole_eV": {"r²SCAN": 0.26, "LAK": 0.3, "HSE06": 0.27}}], "other_atoms_within_4_Å": {"columns": "the atom (and its neighbours), its distance from the defect in Å, its initial-state shift in r²SCAN, and the change in that from the perfect film, in eV", "rows": ["O 149 (InZn2, was In2Zn2) 1.59 -0.33 -0.22", "In 15 (6 O) 2.56 -0.17 -0.12", "O 121 (In2Zn2) 2.71 0.28 -0.06", "Zn 43 (4 O) 2.71 -0.65 -0.13", "In 0 (6 O, was 5 O) 2.77 0.30 0.16", "Zn 53 (4 O) 2.82 0.39 0.00", "Zn 70 (4 O) 2.86 0.10 0.05", "In 13 (6 O) 2.98 0.03 -0.01", "O 73 (Zn4) 3.07 -0.56 0.01", "O 98 (In4) 3.11 0.49 0.06", "O 114 (InZn3) 3.19 -0.18 0.00", "O 141 (In2Zn2, was In2Zn) 3.24 -0.28 0.34", "O 151 (In2Zn2) 3.30 -0.20 -0.33", "O 126 (In2Zn2) 3.31 -0.07 -0.22", "O 155 (InZn3) 3.32 0.43 0.01", "O 93 (In2Zn2) 3.42 0.23 0.00", "In 21 (6 O) 3.59 0.07 0.26", "O 82 (In2Zn3) 3.88 0.58 -0.06", "O 108 (In3Zn) 3.94 -0.07 0.09"]}, "initial-state_shifts_in_r²SCAN_of_the_cell's_83_O_other_than_a_hydroxyl's": {"mean_change_from_the_perfect_film_of_the_12_within_4_Å_eV": -0.03, "greatest_eV": {"here": 0.58, "at_the_same_sites_in_the_perfect_film": 0.64}, "number_over_+0.8_eV": {"here": 0, "at_the_same_sites_in_the_perfect_film": 0}}, "rough_addition_to_the_shifts_beside_the_defect_if_it_were_alone,_with_no_background_or_free_carriers,_as_a_point_charge_in_the_film's_calculated_static_permittivity_eV": -0.19, "mean_seconds_for_one_hole_on_16_vCPUs,_with_the_last_two_starting_from_r²SCAN's_orbitals": {"the start in PBEsol": 167, "r²SCAN": 301, "LAK": 410, "HSE06": 2284}, "run_times": ["r²SCAN ground state, with core levels and field gradients, in VASP, 2 runs (156 to 157 atoms): 585 to 599 s each on 16 vCPUs (AMD EPYC, Intel Xeon).", "single points with a core hole in r²SCAN, then LAK, then HSE06, in VASP, 2 runs (157 atoms): 2,898 to 3,426 s each on 16 vCPUs (AMD EPYC, Intel Xeon).", "LAK ground state, with core levels and field gradients, in VASP (157 atoms): 606 s on 16 vCPUs (AMD EPYC).", "HSE06 ground state, with core levels and field gradients, in VASP (157 atoms): 2,670 s on 16 vCPUs (AMD EPYC)."]}